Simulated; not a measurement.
{"formula": "Ca2ZrF8", "space_group": "I-42m", "property": "large polarons", "method": {"name": "r²SCAN, by Fröhlich's model and Feynman's solution of it, from the band masses, the Born charges and the vibrations at Γ", "program": "dft", "known_error": "In our tests on six simple semiconductors and halides, the electrons' coupling lay within 20% of the value that follows from measurements in five (listed by Devreese, arXiv:cond-mat/0004497) and was half of it in CuCl (whose measured phonon we took from memory), and holes, edges of d or f bands and compounds of Pb, Bi or Po weren't tested."}, "notes": ["Masses are in electron masses, at the polar phonons' energy from each band edge, and α is the Fröhlich coupling. The model leaves out short-range forces, which can trap a carrier whatever its α.", "Here k is in the reciprocal vectors of the cell that is given.", "The remaining notes are on the crystal's structure and ground state.", "The gap of a halide in r²SCAN is typically 25 to 35% too narrow, by our tests."], "caution": "Some of these results are doubtful; see the notes after them.", "structure": {"cell": {"a": 5.2, "c": 11.217}, "sites": [["Ca", "4e", 0, 0, 0.3274], ["Zr", "2a", 0, 0, 0], ["F", "8i", 0.1792, 0.1792, 0.1633], ["F", "8i", 0.2393, 0.2393, 0.4442]], "relaxed_in": "r²SCAN", "starting_structure": "a calculated one, made by putting other elements into a structure from the Materials Project or the Crystallography Open Database and relaxing it with the learned potential PET-OMat"}, "values": {"electron_frohlich_coupling": null, "electron_polaron_binding_meV": null, "electron_polaron_mass_m_e": null, "hole_frohlich_coupling": null, "hole_polaron_binding_meV": null, "hole_polaron_mass_m_e": null, "mean_longitudinal_polar_phonon_meV": null}, "ground_state": {"method": "r²SCAN", "program": "dft", "energy_above_hull_meV_per_atom": 35, "magnetic_order": "none"}, "notes_on_the_results": {"notes": ["A vibration at Γ is too near zero to tell whether the crystal would distort. It lies at 19i cm⁻¹, and its kinetic energy is 100% F.", "ε∞ is 2.28. What follows is for the undistorted crystal, and leaves out any vibration that stays imaginary with the long wave's own field. By the others, 1/ε∞ − 1/ε₀, as a mean over directions, is 0.357. The longitudinal polar modes that screen most lie between 19 and 78 meV. One mean stands for them only roughly. Of all this, only ε∞ counts as a value.", "Electrons, at the zone-boundary point k = (0, 0, 1): the conductivity mass is 6.6, and α uses ⟨√m⟩² = 6.7. Summed over the polar modes, α is 16.47, and with a mean phonon of 47 meV the length √(ħ/2mω) is 3.5 Å. The polaron is bound by 1470 meV, and its mass is 8300. The polaron's binding and mass are unsure, since so strongly coupled a carrier may well trap itself and hop, which a large polaron's model doesn't describe. None of these numbers for the electrons counts as a value, since the crystal may distort.", "Holes, at the zone-boundary point k = (0, 0, 1): the conductivity mass is 4.2, and α uses ⟨√m⟩² = 4.9. Summed over the polar modes, α is 13.75, and with a mean phonon of 47 meV the length √(ħ/2mω) is 4.1 Å. The polaron is bound by 1090 meV, and its mass is 5500. With the band's anisotropy, the coupling is taken to add to the polaron's mass as α = 16.77 would in a round band. By direction and band, the masses run from about 2.8 to 11 or more, so one mass stands for them only roughly. The polaron's binding and mass are unsure, since so strongly coupled a carrier may well trap itself and hop, which a large polaron's model doesn't describe. None of these numbers for the holes counts as a value, since the crystal may distort, and since in r²SCAN another valley at a point near k = (0.26, 0.26, 0), or a flat stretch of the band, lies within 0.05 eV of their edge, and the model leaves that out."]}, "run_times": {"this_property": ["r²SCAN DFPT Γ-point phonons, permittivity and Born charges with their ground state (11 atoms, 75 k-points, further k-points of its own for the field's response): 16 s on 16 vCPUs (AMD EPYC).", "r²SCAN single point with band energies, 4 runs (11 atoms, 75 k-points): from 9 s (bands at 27 k-points) to 13 s (bands at 49 k-points) on 4 vCPUs (AMD EPYC), summing to 43 s.", "Together these used 7.1 vCPU-minutes."]}}